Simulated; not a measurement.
{"material": "amorphous SiO₂/largely crystalline HfO₂ with an oxide layer of 50% Ge and 50% La", "family": "dipole layers between amorphous silica and largely crystalline hafnia", "design": {"dopant": "Ge", "codopant": "La", "share": 50}, "added_cations_1e14_per_cm2": {"Ge": 3.63, "La": 3.63}, "method": "Learned potentials made this structure. NEP89 quenched the two films, and PET-MAD relaxed them, and then, with every mass set to 25 u, melted the middle of the stack at 5000 K, held it at 3200 K for 4.5 ps, cooled it to 1400 K in 9 ps and then to 100 K, and relaxed it. r²SCAN at 500 eV (PAW, Γ point, dipole correction) then relaxed it for up to 12 steps, towards 0.12 eV/Å. Atoms tagged 0 stayed where the potentials put them, and those tagged 2 moved as one body. The undoped stacks' and crystalline oxides' values were calculated beforehand in the DFT code, with the same PAW files. A threshold shift is the vacuum step of a blank, which is the same stack with a layer of HfO₂, less this stack's.", "check_against_measurements": "This method missed its check: for six elements, differences between mean shifts were 0.32 V off, where 0.25 was allowed and predicting no change gives 0.44. That supports a large change's direction, and not its size. The other quantities are unchecked. No measured shift was compared for Ge.", "limits": "There is no silicon channel, gate metal or fixed charge, and the layer was put at the interface by hand. The potentials have no explicit long-range electrostatics. PET-MAD's energies favour large dipoles more than r²SCAN's do, so it probably exaggerates differences between layers. The slab's free faces can set its gap. The melt's height is fixed by an assumed volume for each oxide, which the added thickness mostly repeats.", "note": "This is one small glass. Its step scatters from glass to glass by 0.6 to 1.2 V, depending on the layer, so only the mean of many is a prediction. A state's shares are as the DFT code divides it among the atoms, and another division would give other shares.", "zero_of_the_shifts": "The blank only adds HfO₂ to HfO₂, which should shift nothing, yet its vacuum step lies 0.26 ± 0.05 V from that of the stack with no layer, for an unknown cause. So the zero of these shifts is unsure by about that much, and those from the blank were mostly more negative than the measured ones.", "threshold_shift_of_all_cells_V": {"mean": -0.325, "standard_error": 0.071, "cells": 128, "mean_from_the_stack_with_no_layer": -0.06}, "r2SCAN": {"vacuum_step_hafnia_less_silica_eV": -0.94, "slab_gap_eV": 4.109, "highest_filled_state_shares": {"Si": 0.0, "O": 0.95, "Hf": 0.04, "Ge": 0.0, "La": 0.0}, "lowest_empty_state_shares": {"Si": 0.2, "O": 0.58, "Hf": 0.04, "Ge": 0.11, "La": 0.07}, "threshold_shift_V": -0.433, "largest_force_left_eV_per_angstrom": 0.118, "dopants": {"Ge": {"effective_coordination_number": 4.15, "oxygen_bond_angstrom": 1.765, "share_of_its_oxygens_on_Si": 0.38, "share_of_its_oxygens_on_Hf": 0.5}, "La": {"effective_coordination_number": 4.94, "oxygen_bond_angstrom": 2.39, "share_of_its_oxygens_on_Si": 0.47, "share_of_its_oxygens_on_Hf": 0.53}}, "Si_O_Si_bridges": 39, "oxygens_on_one_Si": 17, "O_O_bonds": 0}, "structure_from_the_learned_potentials": {"cell_angstrom": [10.5, 10.5, 29.0], "elements": "Si Si Si O Si O Si O O O O Si Si Si Si O O Si O Si Si O O Si O Si O O Si O O Si O Si O Si Si O Si Si Si O O O O O O O O Si O O O O Si O O O O O O O O O O O O O O O O O O Hf Hf O O O O O O O O O Hf O O O O O O O O Hf O O O Hf O Hf O O Hf O Hf Hf Hf O O O Hf O O Hf Hf O O Hf O O Hf Hf O O O Hf Hf O O Hf Hf O Hf O O O O Hf Hf O O Hf O O O O O O O O Ge Ge La O O Ge La Ge O O O O O La La O", "tags": "1011110001110111010111011010011010000100011100000101010010010000010101112111121121112221222121112212112211222222221122221121211112112121121212211111111111111111111111", "positions_angstrom": [[0.87, 6.063, 14.48], [4.583, 10.281, 6.144], [3.252, 7.526, 11.041], [0.864, 0.614, 11.118], [8.5, 9.63, 13.241], [8.084, 3.969, 10.177], [7.96, 3.932, 8.53], [3.571, 0.845, 5.386], [2.392, 4.998, 7.648], [3.097, 0.69, 9.906], [6.013, 6.703, 9.759], [9.479, 6.953, 12.315], [2.43, 1.911, 5.903], [2.338, 10.418, 11.149], [4.998, 2.58, 10.554], [2.17, 8.754, 10.953], [4.439, 0.126, 7.747], [0.679, 3.3, 12.966], [9.932, 1.533, 7.402], [8.423, 4.072, 11.752], [10.0, 10.488, 10.577], [4.593, 8.278, 11.533], [4.771, 2.489, 8.925], [3.304, 0.016, 16.691], [8.563, 7.938, 13.271], [3.667, 1.329, 8.549], [3.179, 6.623, 9.69], [2.744, 3.464, 5.475], [8.448, 7.494, 6.701], [5.968, 2.706, 15.21], [3.056, 0.207, 12.517], [3.612, 7.319, 6.431], [0.835, 4.446, 14.108], [7.721, 10.218, 5.963], [0.664, 5.128, 5.782], [2.115, 6.365, 8.48], [6.062, 6.389, 8.17], [7.182, 3.611, 12.699], [2.249, 4.91, 6.023], [8.604, 1.15, 8.256], [9.87, 1.815, 5.799], [1.885, 3.551, 11.884], [10.48, 9.343, 9.542], [9.423, 7.426, 10.783], [9.361, 3.34, 5.461], [0.924, 1.578, 5.334], [7.606, 2.42, 8.071], [9.434, 7.773, 7.979], [8.337, 8.736, 5.661], [10.162, 7.773, 9.382], [4.711, 6.505, 7.31], [4.542, 4.035, 11.125], [7.852, 10.403, 7.575], [9.111, 9.987, 11.806], [9.651, 4.77, 6.205], [9.295, 4.494, 7.778], [0.71, 6.549, 9.235], [6.132, 10.405, 5.617], [3.072, 6.178, 5.375], [8.511, 5.646, 12.227], [4.128, 8.732, 5.845], [7.008, 7.414, 7.395], [8.808, 6.131, 5.871], [6.715, 4.896, 8.159], [2.352, 7.602, 7.441], [8.647, 2.379, 14.696], [8.712, 0.802, 5.219], [3.258, 6.222, 12.153], [2.51, 1.845, 7.53], [9.031, 1.009, 9.789], [0.409, 6.748, 13.014], [9.829, 3.401, 12.074], [8.592, 1.629, 23.707], [2.915, 7.037, 19.584], [8.394, 10.338, 19.655], [9.666, 5.175, 20.009], [4.401, 3.162, 17.952], [8.562, 3.38, 21.753], [4.505, 1.572, 20.063], [6.835, 6.711, 18.075], [0.907, 8.615, 23.781], [4.459, 10.406, 17.952], [9.489, 10.149, 14.424], [4.478, 5.051, 19.972], [4.716, 5.117, 22.237], [8.595, 8.621, 23.717], [8.559, 10.368, 21.761], [2.022, 5.208, 19.562], [5.836, 3.37, 21.941], [3.346, 1.622, 23.719], [8.565, 6.879, 21.752], [7.234, 1.608, 19.984], [0.592, 6.874, 21.952], [5.869, 1.605, 18.549], [5.132, 7.334, 14.07], [9.726, 1.556, 20.054], [3.348, 8.612, 23.707], [7.306, 6.87, 23.333], [0.209, 1.338, 16.33], [9.972, 5.125, 22.238], [7.15, 5.054, 19.889], [1.929, 1.628, 19.863], [7.3, 3.375, 23.333], [3.313, 6.851, 21.759], [8.254, 6.786, 19.68], [3.059, 10.442, 19.673], [9.972, 8.62, 22.25], [3.306, 10.374, 21.762], [3.307, 3.362, 21.753], [3.346, 5.108, 23.713], [9.972, 1.623, 22.245], [0.905, 1.623, 23.776], [0.902, 5.123, 23.771], [7.303, 10.372, 23.341], [5.772, 8.62, 18.347], [1.44, 7.334, 18.08], [0.584, 3.373, 21.955], [2.057, 10.368, 23.351], [6.156, 8.618, 23.765], [0.585, 10.37, 21.967], [8.384, 3.383, 19.639], [5.689, 5.009, 18.378], [6.151, 5.121, 23.762], [3.407, 9.206, 15.752], [8.592, 5.129, 23.704], [2.988, 3.406, 19.52], [4.224, 3.33, 15.75], [6.98, 10.425, 18.116], [4.194, 7.138, 18.028], [2.055, 6.865, 23.344], [4.155, 7.169, 15.773], [1.789, 8.855, 19.873], [4.715, 1.622, 22.243], [9.694, 8.493, 20.197], [6.153, 1.628, 23.766], [7.202, 8.591, 19.824], [4.408, 8.712, 20.051], [4.724, 8.616, 22.24], [0.481, 1.632, 18.268], [5.831, 10.372, 21.957], [9.625, 3.204, 18.09], [2.056, 3.369, 23.342], [5.838, 6.867, 21.942], [6.876, 3.328, 18.114], [4.792, 5.218, 16.378], [6.995, 9.989, 13.482], [2.074, 0.119, 17.75], [5.538, 1.462, 11.434], [10.231, 6.305, 15.579], [2.326, 6.464, 15.052], [3.285, 4.467, 12.341], [7.357, 3.499, 14.507], [7.975, 7.154, 15.895], [7.56, 5.093, 15.118], [3.634, 1.347, 15.836], [9.994, 1.295, 14.819], [4.774, 9.871, 13.59], [0.264, 8.5, 18.733], [0.69, 1.854, 13.658], [10.02, 10.087, 18.324], [9.38, 7.313, 18.024], [3.773, 4.016, 13.926], [1.778, 3.216, 17.868], [5.988, 6.523, 11.984], [0.408, 5.168, 17.755], [5.898, 8.326, 16.36]]}, "structure_after_r2SCAN": {"cell_angstrom": [10.5, 10.5, 29.0], "elements": "Si Si Si O Si O Si O O O O Si Si Si Si O O Si O Si Si O O Si O Si O O Si O O Si O Si O Si Si O Si Si Si O O O O O O O O Si O O O O Si O O O O O O O O O O O O O O O O O O Hf Hf O O O O O O O O O Hf O O O O O O O O Hf O O O Hf O Hf O O Hf O Hf Hf Hf O O O Hf O O Hf Hf O O Hf O O Hf Hf O O O Hf Hf O O Hf Hf O Hf O O O O Hf Hf O O Hf O O O O O O O O Ge Ge La O O Ge La Ge O O O O O La La O", "tags": "1011110001110111010111011010011010000100011100000101010010010000010101112111121121112221222121112212112211222222221122221121211112112121121212211111111111111111111111", "positions_angstrom": [[1.008, 6.052, 14.284], [4.583, 10.281, 6.144], [3.317, 7.52, 11.02], [0.902, 0.606, 11.074], [8.597, 9.611, 13.177], [8.08, 3.99, 10.162], [7.96, 3.932, 8.53], [3.571, 0.845, 5.386], [2.392, 4.998, 7.648], [3.119, 0.665, 9.89], [6.012, 6.714, 9.739], [9.567, 6.944, 12.251], [2.43, 1.911, 5.903], [2.373, 10.404, 11.138], [5.094, 2.576, 10.53], [2.219, 8.74, 10.962], [4.439, 0.126, 7.747], [0.82, 3.264, 12.743], [9.932, 1.533, 7.402], [8.539, 4.034, 11.707], [10.052, 10.474, 10.521], [4.661, 8.265, 11.496], [4.771, 2.489, 8.925], [3.461, -0.083, 16.512], [8.667, 7.918, 13.233], [3.667, 1.329, 8.549], [3.19, 6.623, 9.67], [2.744, 3.464, 5.475], [8.448, 7.494, 6.701], [6.098, 2.629, 15.124], [3.088, 0.217, 12.499], [3.612, 7.319, 6.431], [0.999, 4.468, 13.818], [7.721, 10.218, 5.963], [0.664, 5.128, 5.782], [2.115, 6.365, 8.48], [6.062, 6.389, 8.17], [7.339, 3.53, 12.668], [2.249, 4.91, 6.023], [8.604, 1.15, 8.256], [9.87, 1.815, 5.799], [2.044, 3.485, 11.67], [10.551, 9.332, 9.491], [9.392, 7.422, 10.73], [9.361, 3.34, 5.461], [0.924, 1.578, 5.334], [7.606, 2.42, 8.071], [9.434, 7.773, 7.979], [8.337, 8.736, 5.661], [10.179, 7.773, 9.362], [4.711, 6.505, 7.31], [4.721, 4.054, 11.097], [7.852, 10.403, 7.575], [9.162, 9.925, 11.722], [9.651, 4.77, 6.205], [9.295, 4.494, 7.778], [0.712, 6.536, 9.233], [6.132, 10.405, 5.617], [3.072, 6.178, 5.375], [8.674, 5.587, 12.225], [4.128, 8.732, 5.845], [7.008, 7.414, 7.395], [8.808, 6.131, 5.871], [6.715, 4.896, 8.159], [2.352, 7.602, 7.441], [8.884, 2.472, 14.72], [8.712, 0.802, 5.219], [3.328, 6.196, 12.104], [2.51, 1.845, 7.53], [9.056, 1.0, 9.776], [0.544, 6.817, 12.862], [9.961, 3.345, 11.867], [8.756, 1.55, 23.49], [3.07, 6.966, 19.387], [8.563, 10.263, 19.441], [9.835, 5.104, 19.779], [4.594, 3.066, 17.774], [8.725, 3.3, 21.536], [4.688, 1.478, 19.849], [6.979, 6.638, 17.899], [1.071, 8.536, 23.564], [4.631, 10.315, 17.748], [9.62, 10.162, 14.305], [4.654, 4.965, 19.76], [4.88, 5.038, 22.02], [8.759, 8.542, 23.5], [8.723, 10.289, 21.544], [2.197, 5.13, 19.35], [6.0, 3.291, 21.724], [3.51, 1.542, 23.502], [8.728, 6.8, 21.534], [7.405, 1.527, 19.766], [0.755, 6.794, 21.735], [6.057, 1.52, 18.327], [5.28, 7.258, 13.94], [9.894, 1.481, 19.844], [3.511, 8.533, 23.49], [7.469, 6.791, 23.116], [0.492, 1.253, 16.132], [10.136, 5.046, 22.021], [7.321, 4.967, 19.684], [2.104, 1.566, 19.656], [7.464, 3.296, 23.116], [3.476, 6.771, 21.542], [8.419, 6.708, 19.474], [3.233, 10.374, 19.475], [10.136, 8.541, 22.033], [3.47, 10.295, 21.545], [3.471, 3.282, 21.536], [3.509, 5.029, 23.496], [10.136, 1.543, 22.028], [1.069, 1.544, 23.558], [1.066, 5.044, 23.554], [7.467, 10.293, 23.124], [5.929, 8.544, 18.168], [1.604, 7.256, 17.885], [0.748, 3.293, 21.738], [2.22, 10.289, 23.134], [6.32, 8.539, 23.548], [0.749, 10.291, 21.75], [8.559, 3.301, 19.422], [5.874, 4.909, 18.176], [6.315, 5.042, 23.546], [3.534, 9.103, 15.583], [8.756, 5.05, 23.487], [3.169, 3.335, 19.314], [4.323, 3.236, 15.609], [7.163, 10.339, 17.901], [4.339, 7.091, 17.835], [2.219, 6.785, 23.127], [4.288, 7.08, 15.622], [1.948, 8.787, 19.671], [4.879, 1.543, 22.026], [9.864, 8.415, 19.984], [6.317, 1.548, 23.549], [7.372, 8.519, 19.63], [4.568, 8.636, 19.854], [4.887, 8.537, 22.024], [0.669, 1.567, 18.07], [5.995, 10.292, 21.74], [9.816, 3.119, 17.883], [2.22, 3.289, 23.125], [6.001, 6.788, 21.725], [7.072, 3.244, 17.899], [4.872, 5.128, 16.231], [7.107, 9.979, 13.451], [2.245, 0.029, 17.577], [5.604, 1.435, 11.398], [10.358, 6.219, 15.38], [2.452, 6.428, 14.889], [3.38, 4.445, 12.237], [7.489, 3.456, 14.471], [8.122, 7.13, 15.75], [7.601, 5.073, 15.031], [3.807, 1.228, 15.64], [10.163, 1.297, 14.683], [4.873, 9.883, 13.48], [0.433, 8.434, 18.525], [0.824, 1.856, 13.497], [10.196, 10.025, 18.119], [9.541, 7.261, 17.818], [3.864, 3.935, 13.802], [1.991, 3.151, 17.631], [6.109, 6.481, 11.943], [0.577, 5.09, 17.553], [6.04, 8.264, 16.185]]}, "run_times": ["melt and quench of 2 cells with the learned potential PET-MAD, 64 runs (166 atoms): 2,904 to 7,029 s each on 4 vCPUs (AMD EPYC, Intel Xeon).", "r²SCAN relaxation, 128 runs (166 atoms): 100 to 1,535 s each on 16 vCPUs (AMD EPYC, Intel Xeon).", "HSE06 single point, 4 runs (166 atoms): 404 to 807 s each on 16 vCPUs (AMD EPYC, Intel Xeon)."]}